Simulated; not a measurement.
{"formula": "MgNi2Sb", "space_group": "Fm-3m", "property": "surface energy and work function", "of": {"face": "(1 1 1)", "terminations": ["Mg, with Ni at 0.88 Å beneath it as cut", "Ni, with Sb at 0.88 Å beneath it as cut"]}, "method": {"name": "r²SCAN on a slab", "program": "dft", "known_error": "In our r²SCAN tests, work functions were 0.2 eV too low on average and up to 0.7 (37 faces of 16 crystals), and five elements' mean surface energies within 21% of measurement; compounds' are untested."}, "notes": ["The slab has no spin, so any moment that Ni would take up at the face is left out.", "The surface stress is rough: in our test on one face of a metal, it went from 0.8 to 1.9 N/m with the mesh and the thickness.", "The cut breaks 24.7 Mg–Ni (2.65 Å), 18.6 Mg–Sb (3.06 Å) and 12.4 Ni–Sb (2.65 Å) bonds per nm², besides 18.6 Ni–Ni (3.06 Å) contacts, for the two new faces together.", "The slab's two sides differ, so its energy and stress are their means, and any pair of numbers is in the order of the terminations.", "The slab is bare and stoichiometric. A learned potential (PET-OMat) chose its cut and starting positions, from which r²SCAN relaxed it, with its middle held. A reconstruction may have been missed, and no other thickness was tried.", "The values leave out spin–orbit coupling."], "caution": "Some of these results are doubtful; see the notes after them.", "structure": {"cell": {"a": 6.111}, "sites": [["Mg", "4a", 0, 0, 0], ["Ni", "8c", 0.25, 0.25, 0.25], ["Sb", "4b", 0.5, 0.5, 0.5]], "relaxed_in": "r²SCAN", "starting_structure": "a measured one from the Crystallography Open Database", "slab": {"atoms": 16, "thickness_A": 14.1, "surface_cell": {"a": 4.32, "b": 4.32, "gamma": 120.0}}}, "values": {"mean_surface_energy_J_per_m2": 1.11, "work_function_eV": [3.36, 4.26], "mean_tensile_surface_stress_averaged_over_directions_N_per_m": 2.2, "outer_atoms_move_out_from_slab_middle_A": [{"Mg": 0.07}, {"Ni": -0.35}]}, "ground_state": {"method": "r²SCAN", "program": "dft", "energy_above_hull_meV_per_atom": 127, "magnetic_order": "none"}, "notes_on_the_results": {"notes": ["Another cut of this face, which the learned potential puts about as low or lower, wasn't calculated to the end or failed a check.", "The remaining notes are on the crystal's structure and ground state.", "Learned potentials relaxed some other structures of this formula and put them higher, and DFT didn't calculate them, so one may still be lower."]}, "run_times": {"this_property": ["The learned potential PET-OMat, first guess at the structure, which DFT may not use (4 atoms): 10 s on 4 vCPUs (AMD EPYC).", "The learned potential PET-OMat, screening and relaxations of candidate slabs, 3 runs (at most 112 atoms): from 26 s (1 face) to 3.1 min (8 faces) on 16 vCPUs, summing to 4.2 min.", "r²SCAN relaxation in a fixed cell (28 atoms, 54 k-points, cell with vacuum, 5 steps): 39 s on 16 vCPUs (AMD EPYC).", "r²SCAN single point, 2 runs: 96 s (4 atoms, 3,510 k-points) and 3.8 min (28 atoms, 117 k-points, cell with vacuum) on 4 vCPUs (Intel Xeon).", "r²SCAN relaxation in a fixed cell, 4 runs (cell with vacuum): from 15 s (16 atoms, 81 k-points, 5 steps) to 1.9 min (32 atoms, 45 k-points, 18 steps) on 16 vCPUs (AMD EPYC), summing to 3.7 min.", "r²SCAN single point, 3 runs: from 26 s (4 atoms, 3,211 k-points) to 41 s (8 atoms, 1,782 k-points) on 4 vCPUs (AMD EPYC), summing to 97 s.", "r²SCAN single point, 4 runs: from 37 s (8 atoms, 1,976 k-points) to 51 s (32 atoms, 104 k-points, cell with vacuum) on 16 vCPUs (AMD EPYC), summing to 2.9 min.", "Together these used 3.5 vCPU-hours.", "These runs were for 5 cuts of its faces together."]}}